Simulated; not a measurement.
{"formula": "Sc4C3", "space_group": "I-43d", "property": "piezoelectric response", "method": {"name": "r²SCAN, from the Berry phases and stresses of strained cells, the Born charges and the vibrations at Γ, at 0 K", "program": "dft", "known_error": "In our tests of r²SCAN on three crystals like wurtzite, d₃₃ was 2 to 20% from the measured one, and a soft crystal's coefficients, or those whose electrons' and atoms' parts largely cancel, can be much further off."}, "notes": ["The coefficients are the independent ones of one domain, in Voigt's notation, with x along a and y in the plane of a and b. e is for a held strain, and d for a free crystal.", "The remaining notes are on the crystal's structure and ground state.", "In an intermetallic compound, boride, carbide or silicide of a transition metal, the gap in r²SCAN can be too wide as well as too narrow."], "values": {"largest_longitudinal_e_C_per_m2": 1.51, "largest_longitudinal_d_pC_per_N": 11.5, "largest_shear_d_pC_per_N": 19.9, "size_of_hydrostatic_d_pC_per_N": 0.0, "largest_longitudinal_g_mV_m_per_N": 23.7, "largest_thickness_coupling_k2_percent": 2.3, "largest_shear_thickness_coupling_k2_percent": 5.4, "largest_clamped_film_e31f_C_per_m2": 1.51, "largest_harvesting_figure_GPa": 4.8, "e_C_per_m2": {"e14": 1.31}, "d_pC_per_N": {"d14": 19.9}, "elastic_constants_GPa": {"C11": 223, "C12": 66.5, "C44": 65.5}}, "structure": {"cell": {"a": 7.203}, "sites": [["Sc", "16c", 0.0491, 0.0491, 0.0491], ["C", "12a", 0.375, 0, 0.25]], "relaxed_in": "r²SCAN", "starting_structure": "a calculated one from the Materials Project"}, "ground_state": {"method": "r²SCAN", "program": "dft", "energy_above_hull_meV_per_atom": 0, "magnetic_order": "none"}, "notes_on_the_results": {"notes": ["The longitudinal e is largest in size along [111], at +1.51 C/m². Of that, −0.08 comes from the electrons with the atoms held, and +1.59 from the atoms' shifts, which follow the vibration at 154 cm⁻¹ (70% Sc and 30% C, by kinetic energy).", "A plate's most nearly longitudinal thickness vibration has a coupling k² of up to 2.3%, with the plate's normal along [111]. Along it, the static permittivity with the cell held is 52.0, and the stiffness against stretching is 206 GPa. A shear thickness vibration's k² is up to 5.4%, with the normal along [110].", "In a film that its substrate holds in the plane, the transverse coefficient e₃₁,f, which is the charge on its faces for a stretch in the plane, is up to 1.51 C/m² in size, with the film's normal along (x, y, z) = (0.41, 0.41, 0.82). The harvesting figure e₃₁,f²/ε is up to 4.8 GPa, with the normal along (x, y, z) = (0.41, 0.41, 0.82), where the film's relative permittivity is 53.5.", "In size, the largest longitudinal d is 11.5 pC/N, along [111]. The largest voltage coefficient g of a plate with electrodes on its faces, which is d over the free crystal's permittivity, both along its normal, is 23.7 mV m/N, along [111]. The largest shear coefficient of any cut is 19.9 pC/N in size, with the field along [001], and the shear in the plane normal to the field. The crystal isn't polar, so an equal pressure on all sides gives no polarisation."]}, "run_times": {"this_property": ["r²SCAN DFPT Γ-point phonons, permittivity and Born charges with their ground state (14 atoms, 6×6×6 k-mesh, 8×8×8 k-mesh for the field's response in a reduced basis): 5.0 min on 16 vCPUs (Intel Xeon).", "r²SCAN single point with Berry-phase polarisation (14 atoms, 8×8×8 k-mesh): 55 s on 4 vCPUs (AMD EPYC).", "r²SCAN single point with Berry-phase polarisation, 2 runs (14 atoms, 8×8×8 k-mesh): 26 to 28 s each on 16 vCPUs (AMD EPYC).", "Together these used 98 vCPU-minutes."]}}